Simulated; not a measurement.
{"material": "amorphous Tm₀.₇Sr₀.₃O₁.₃₅ on GaN", "family": "amorphous insulators on GaN and silicon carbide", "design": {"channel": "GaN", "host": "Tm", "guest": "Sr", "share": 0.3, "nitrogen": 0}, "what": "one cell of amorphous Tm₀.₇Sr₀.₃O₁.₃₅", "formula": "Sr13Tm30O58", "method": "Quenched from the melt with the learned potential PET-MAD, which also gave the vibrations, and relaxed with its cell in r²SCAN (our DFT code). The gap with vibrations is from one snapshot, so its difference from the gap at rest is noisy. A gap is at Γ. It passes over one filled level for every 20 anions, and up to as many empty ones that are spread over fewer than ten atoms. The optical permittivity is from r²SCAN in VASP.", "check_against_measurements": {"summary": "Barriers for holes were compared with 18 photoemission values from three groups, mostly of simple oxides on GaN. A change of insulator within one group's values was 0.63 eV off, against 1.03 eV for predicting no change, but among the metal oxides alone it was hardly better than predicting no change. Barriers for electrons failed the same check (1.6 eV off, no better than no change), and oxynitrides, the interface's own dipole and the other properties are unchecked.", "properties": {"barrier for holes": {"bar": "missed, with an error in a change of 0.63 eV, where 0.5 was allowed and predicting no change gives 1.03", "least_change_taken_as_resolved": "0.65 eV"}}, "failed": {"barrier for electrons": "an error in a change of 1.63 eV, against a bar of 0.50 and 1.60 for predicting no change"}}, "caveats": ["The learned potential treated Tm as Lu. DFT has Tm with its 4f shell in the core, so the edges leave out any 4f levels.", "The hybrid's gaps of these glasses can miss those of real films by about 2 eV either way. Silica's is 9.9 eV against a measured 8.9 (Afanas'ev and Stesmans, 2000), and MgO's barriers on GaN are 2.3 eV for holes and 0.1 for electrons, against a measured 1.2 and 2.8 (Supardan and colleagues, 2019)."], "caution": "Some of these results are doubtful; see the notes after them.", "quench_ps": 13.8, "partly_crystallised": false, "density_g_cm3": 7.238, "optical_permittivity_zz": 3.496, "gap_ev": {"r2scan": 3.482, "hse06": 4.465, "dielectric_dependent_pbe0": 5.508, "dielectric_dependent_pbe0_with_vibrations": 5.258}, "cations": {"Sr": {"anions_around": 5.769, "median_bond_angstrom": 2.575}, "Tm": {"anions_around": 5.5, "median_bond_angstrom": 2.206}}, "largest_force_left_ev_angstrom": 0.021, "structure_from_learned_potential": {"lattice_angstrom": [[11.727, 0.0, 0.0], [0.0, 11.727, 0.0], [0.0, 0.0, 11.727]], "sites_fractional": [["Sr", 0.755, 0.2253, 0.8843], ["Tm", 0.3926, 0.6428, 0.3915], ["Tm", 0.3014, 0.4236, 0.6256], ["O", 0.8481, 0.8026, 0.1151], ["Tm", 0.9654, 0.4577, 0.1677], ["O", 0.647, 0.5388, 0.0433], ["O", 0.4801, 0.4277, 0.6281], ["Tm", 0.0151, 0.1961, 0.3866], ["O", 0.5127, 0.943, 0.6305], ["Tm", 0.4925, 0.7836, 0.9251], ["O", 0.9649, 0.6172, 0.5205], ["Sr", 0.064, 0.897, 0.7446], ["Tm", 0.1316, 0.6501, 0.5897], ["O", 0.0365, 0.6407, 0.1932], ["O", 0.5129, 0.1641, 0.5007], ["Tm", 0.2019, 0.1341, 0.1978], ["O", 0.3433, 0.952, 0.4773], ["Tm", 0.5261, 0.4472, 0.9334], ["Sr", 0.4461, 0.263, 0.3359], ["Sr", 0.579, 0.1039, 0.0808], ["Tm", 0.574, 0.5728, 0.6825], ["Tm", 0.6374, 0.7304, 0.4823], ["O", 0.2175, 0.554, 0.7144], ["O", 0.8765, 0.5207, 0.7546], ["O", 0.1947, 0.3179, 0.7447], ["O", 0.8871, 0.067, 0.3726], ["O", 0.8221, 0.7337, 0.8837], ["Tm", 0.7732, 0.5575, 0.8982], ["Sr", 0.4259, 0.8854, 0.2023], ["O", 0.6951, 0.9568, 0.4942], ["Tm", 0.5711, 0.2639, 0.6381], ["Tm", 0.9363, 0.6709, 0.3483], ["Sr", 0.884, 0.4171, 0.5803], ["O", 0.1899, 0.8187, 0.5812], ["Tm", 0.3705, 0.8331, 0.6212], ["O", 0.3482, 0.7717, 0.041], ["Sr", 0.0616, 0.4715, 0.8545], ["Sr", 0.2431, 0.6903, 0.8599], ["O", 0.0281, 0.1531, 0.1971], ["Tm", 0.4894, 0.0352, 0.7907], ["O", 0.5943, 0.8398, 0.072], ["O", 0.1634, 0.0952, 0.3862], ["Sr", 0.2432, 0.9567, 0.9737], ["O", 0.6162, 0.9102, 0.8519], ["O", 0.2867, 0.3173, 0.4765], ["O", 0.6511, 0.1214, 0.7384], ["O", 0.1857, 0.5757, 0.0097], ["Tm", 0.2566, 0.4225, 0.0835], ["Tm", 0.8689, 0.9127, 0.4626], ["O", 0.9567, 0.2534, 0.8536], ["O", 0.7121, 0.5661, 0.5485], ["O", 0.4608, 0.6837, 0.5662], ["Tm", 0.2995, 0.215, 0.8714], ["Tm", 0.2071, 0.4203, 0.3548], ["Tm", 0.9676, 0.712, 0.019], ["O", 0.9129, 0.5385, 0.0042], ["O", 0.9962, 0.2368, 0.563], ["Tm", 0.5172, 0.9861, 0.4434], ["Sr", 0.7079, 0.1615, 0.3947], ["O", 0.09, 0.8265, 0.9565], ["O", 0.7877, 0.7646, 0.3811], ["O", 0.4162, 0.1938, 0.7293], ["O", 0.2834, 0.7614, 0.3115], ["O", 0.6503, 0.4353, 0.8045], ["O", 0.6826, 0.7485, 0.6649], ["O", 0.3604, 0.3702, 0.948], ["O", 0.1789, 0.0731, 0.7593], ["Tm", 0.6832, 0.4623, 0.402], ["O", 0.4964, 0.6189, 0.8497], ["Sr", 0.2903, 0.1325, 0.5647], ["Sr", 0.9477, 0.9655, 0.1936], ["O", 0.8807, 0.8891, 0.6436], ["Tm", 0.7464, 0.8833, 0.9815], ["O", 0.5621, 0.5832, 0.3538], ["Tm", 0.7034, 0.3915, 0.138], ["O", 0.2518, 0.5493, 0.4797], ["O", 0.8102, 0.5207, 0.2732], ["O", 0.6081, 0.2993, 0.0181], ["Tm", 0.063, 0.2038, 0.7227], ["O", 0.0329, 0.3803, 0.3317], ["O", 0.4166, 0.0812, 0.9513], ["Tm", 0.0019, 0.2222, 0.0299], ["O", 0.7116, 0.3197, 0.5231], ["O", 0.0872, 0.3732, 0.0587], ["O", 0.2776, 0.2999, 0.2244], ["O", 0.041, 0.6993, 0.742], ["Tm", 0.1914, 0.9044, 0.3831], ["O", 0.5212, 0.8106, 0.3656], ["O", 0.7878, 0.0539, 0.0196], ["Sr", 0.6758, 0.6952, 0.2001], ["O", 0.2933, 0.5373, 0.2316], ["O", 0.1798, 0.1547, 0.0112], ["Tm", 0.8677, 0.6894, 0.6814], ["O", 0.6342, 0.3255, 0.2865], ["O", 0.3692, 0.8629, 0.8053], ["O", 0.0143, 0.8403, 0.3676], ["Tm", 0.219, 0.6877, 0.1537], ["O", 0.2187, 0.9548, 0.1948], ["O", 0.8587, 0.3196, 0.0994], ["Tm", 0.6947, 0.9313, 0.6795], ["O", 0.5163, 0.0694, 0.2739]]}, "structure_after_r2scan": {"lattice_angstrom": [[11.954, 0.035, 0.022], [0.035, 11.819, 0.184], [0.022, 0.184, 11.589]], "sites_fractional": [["Sr", 0.7564, 0.222, 0.8806], ["Tm", 0.3949, 0.6433, 0.3939], ["Tm", 0.3046, 0.4245, 0.6302], ["O", 0.8482, 0.7995, 0.1174], ["Tm", 0.9681, 0.4595, 0.1712], ["O", 0.6508, 0.5334, 0.0469], ["O", 0.4814, 0.4287, 0.631], ["Tm", 0.0149, 0.1949, 0.3837], ["O", 0.5126, 0.9406, 0.6279], ["Tm", 0.4899, 0.779, 0.9257], ["O", 0.9654, 0.6187, 0.5184], ["Sr", 0.0592, 0.8954, 0.7388], ["Tm", 0.132, 0.6492, 0.5869], ["O", 0.037, 0.6398, 0.1923], ["O", 0.5165, 0.1649, 0.498], ["Tm", 0.2052, 0.1332, 0.1983], ["O", 0.3424, 0.9541, 0.4743], ["Tm", 0.5329, 0.4447, 0.937], ["Sr", 0.4479, 0.263, 0.3299], ["Sr", 0.5769, 0.1018, 0.0763], ["Tm", 0.5761, 0.5704, 0.683], ["Tm", 0.6371, 0.734, 0.4799], ["O", 0.2187, 0.5555, 0.7171], ["O", 0.8764, 0.5231, 0.7558], ["O", 0.1959, 0.3194, 0.7512], ["O", 0.8825, 0.0724, 0.3719], ["O", 0.8225, 0.7354, 0.8837], ["Tm", 0.7744, 0.56, 0.8999], ["Sr", 0.4225, 0.8848, 0.1997], ["O", 0.6915, 0.9531, 0.489], ["Tm", 0.5662, 0.2627, 0.6387], ["Tm", 0.9351, 0.6773, 0.3441], ["Sr", 0.8804, 0.4162, 0.586], ["O", 0.1925, 0.8161, 0.5787], ["Tm", 0.3724, 0.8314, 0.6186], ["O", 0.3448, 0.7713, 0.0403], ["Sr", 0.0611, 0.4796, 0.8532], ["Sr", 0.2386, 0.6965, 0.857], ["O", 0.0319, 0.1465, 0.1947], ["Tm", 0.4853, 0.0315, 0.7886], ["O", 0.5917, 0.8308, 0.0731], ["O", 0.161, 0.0941, 0.3887], ["Sr", 0.2401, 0.9589, 0.9703], ["O", 0.6117, 0.9064, 0.8517], ["O", 0.2926, 0.317, 0.4816], ["O", 0.6458, 0.1194, 0.74], ["O", 0.1852, 0.5806, 0.009], ["Tm", 0.2576, 0.4261, 0.0822], ["Tm", 0.8655, 0.9135, 0.4587], ["O", 0.9545, 0.2518, 0.8525], ["O", 0.7143, 0.5678, 0.5496], ["O", 0.4618, 0.6812, 0.568], ["Tm", 0.3056, 0.2202, 0.8764], ["Tm", 0.2108, 0.4186, 0.3571], ["Tm", 0.9673, 0.714, 0.0166], ["O", 0.9129, 0.5411, 0.0056], ["O", 0.9965, 0.2406, 0.5617], ["Tm", 0.5147, 0.9877, 0.4391], ["Sr", 0.709, 0.1667, 0.4068], ["O", 0.0895, 0.8287, 0.9519], ["O", 0.7865, 0.7668, 0.3788], ["O", 0.413, 0.1935, 0.7277], ["O", 0.2809, 0.7594, 0.3146], ["O", 0.654, 0.4357, 0.8061], ["O", 0.6829, 0.7471, 0.6641], ["O", 0.3682, 0.3693, 0.9528], ["O", 0.1741, 0.0679, 0.7531], ["Tm", 0.6823, 0.4646, 0.4057], ["O", 0.5038, 0.6166, 0.8523], ["Sr", 0.2882, 0.1296, 0.5649], ["Sr", 0.9266, 0.9765, 0.1867], ["O", 0.8765, 0.8883, 0.6414], ["Tm", 0.7411, 0.877, 0.9815], ["O", 0.5638, 0.5878, 0.3555], ["Tm", 0.7112, 0.3855, 0.1413], ["O", 0.254, 0.5474, 0.4819], ["O", 0.8116, 0.5177, 0.2758], ["O", 0.6173, 0.2953, 0.0205], ["Tm", 0.0667, 0.2064, 0.7239], ["O", 0.0406, 0.3769, 0.3298], ["O", 0.4144, 0.0778, 0.9519], ["Tm", 0.0092, 0.2299, 0.0299], ["O", 0.711, 0.3215, 0.5317], ["O", 0.0898, 0.3797, 0.0575], ["O", 0.2763, 0.3009, 0.2256], ["O", 0.0383, 0.697, 0.7396], ["Tm", 0.1908, 0.9037, 0.3833], ["O", 0.5148, 0.8127, 0.3683], ["O", 0.7824, 0.0456, 0.0219], ["Sr", 0.6773, 0.688, 0.1987], ["O", 0.2951, 0.5375, 0.2306], ["O", 0.1829, 0.1604, 0.0083], ["Tm", 0.8675, 0.6885, 0.6746], ["O", 0.6346, 0.3274, 0.2931], ["O", 0.37, 0.8635, 0.8039], ["O", 0.0119, 0.8433, 0.366], ["Tm", 0.2177, 0.6881, 0.155], ["O", 0.2268, 0.9568, 0.1949], ["O", 0.8682, 0.3184, 0.1086], ["Tm", 0.6911, 0.9276, 0.6783], ["O", 0.5052, 0.0723, 0.2667]]}, "notes_on_the_results": {"known_limit": "Against 12 measured cases on GaN and SiC, ten of this method's conduction edges were within about 0.8 eV, as often high as low. MgO's was about 3 eV too low, and that of an oxide of Al and Ti 1.5 eV too high. So a change in the barrier for electrons between insulators was no better than predicting none. Where our DFT code holds a lanthanide's 4f shell in the core, it uses pslibrary's PAW files with an added f projector. That projector was set by agreement with VASP, so a repeat in VASP isn't wholly independent. "}, "run_times": ["r²SCAN and HSE06 on the channel's crystal in our DFT code (4 atoms): 11 s on 16 vCPUs (Intel Xeon).", "melt, quench and vibrations of the glass with PET-MAD, 6 runs (101 atoms): 1,858 to 2,205 s each on 4 vCPUs (AMD EPYC).", "r²SCAN relaxation of the glass in our DFT code, 6 runs (101 atoms): 130 to 742 s each on 16 vCPUs (AMD EPYC, Intel Xeon).", "levels of the glass in our DFT code, once with HSE06 and twice with dielectric-dependent PBE0, 6 runs (101 atoms): 236 to 403 s each on 16 vCPUs (AMD EPYC, Intel Xeon).", "melt and quench of the insulator on the channel with PET-MAD, 10 runs (278 atoms): 1,214 to 5,338 s each on 16 vCPUs (AMD EPYC, Intel Xeon).", "r²SCAN relaxation of the stack in our DFT code, 10 runs (368 atoms): 481 to 932 s each on 16 vCPUs (AMD EPYC, Intel Xeon)."]}